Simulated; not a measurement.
{"material": "amorphous SiO₂/largely crystalline HfO₂ with an oxide layer of 75% Ca and 25% Sc", "family": "dipole layers between amorphous silica and largely crystalline hafnia", "design": {"dopant": "Ca", "codopant": "Sc", "share": 25}, "added_cations_1e14_per_cm2": {"Ca": 5.44, "Sc": 1.81}, "method": "Learned potentials made this structure. NEP89 quenched the two films, and PET-MAD relaxed them, and then, with every mass set to 25 u, melted the middle of the stack at 5000 K, held it at 3200 K for 4.5 ps, cooled it to 1400 K in 9 ps and then to 100 K, and relaxed it. r²SCAN at 500 eV (PAW, Γ point, dipole correction) then relaxed it for up to 12 steps, towards 0.12 eV/Å. Atoms tagged 0 stayed where the potentials put them, and those tagged 2 moved as one body. The undoped stacks' and crystalline oxides' values were calculated beforehand in the DFT code, with the same PAW files. A threshold shift is the vacuum step of a blank, which is the same stack with a layer of HfO₂, less this stack's.", "check_against_measurements": "This method missed its check: for six elements, differences between mean shifts were 0.32 V off, where 0.25 was allowed and predicting no change gives 0.44. That supports a large change's direction, and not its size. The other quantities are unchecked. No measured shift was compared for Ca. Measured with Sc alone, in other stacks: −0.05 V for a whole film of its oxide, with fixed charge taken out (Adachi et al., ECS Transactions 11(4), 157, 2007).", "limits": "There is no silicon channel, gate metal or fixed charge, and the layer was put at the interface by hand. The potentials have no explicit long-range electrostatics. PET-MAD's energies favour large dipoles more than r²SCAN's do, so it probably exaggerates differences between layers. The slab's free faces can set its gap. The melt's height is fixed by an assumed volume for each oxide, which the added thickness mostly repeats.", "note": "This is one small glass. Its step scatters from glass to glass by 0.6 to 1.2 V, depending on the layer, so only the mean of many is a prediction. A state's shares are as the DFT code divides it among the atoms, and another division would give other shares.", "zero_of_the_shifts": "The blank only adds HfO₂ to HfO₂, which should shift nothing, yet its vacuum step lies 0.26 ± 0.05 V from that of the stack with no layer, for an unknown cause. So the zero of these shifts is unsure by about that much, and those from the blank were mostly more negative than the measured ones.", "threshold_shift_of_all_cells_V": {"mean": -0.64, "standard_error": 0.078, "cells": 128, "mean_from_the_stack_with_no_layer": -0.376}, "r2SCAN": {"vacuum_step_hafnia_less_silica_eV": -1.041, "slab_gap_eV": 4.048, "highest_filled_state_shares": {"O": 0.96, "Si": 0.0, "Hf": 0.04, "Ca": 0.0, "Sc": 0.0}, "lowest_empty_state_shares": {"O": 0.52, "Si": 0.02, "Hf": 0.34, "Ca": 0.1, "Sc": 0.02}, "threshold_shift_V": -0.249, "largest_force_left_eV_per_angstrom": 0.11, "dopants": {"Ca": {"effective_coordination_number": 5.07, "oxygen_bond_angstrom": 2.389, "share_of_its_oxygens_on_Si": 0.45, "share_of_its_oxygens_on_Hf": 0.72}, "Sc": {"effective_coordination_number": 4.97, "oxygen_bond_angstrom": 2.055, "share_of_its_oxygens_on_Si": 0.89, "share_of_its_oxygens_on_Hf": 0.11}}, "Si_O_Si_bridges": 41, "oxygens_on_one_Si": 14, "O_O_bonds": 0}, "structure_from_the_learned_potentials": {"cell_angstrom": [10.5, 10.5, 28.0], "elements": "O O O Si O Si Si Si Si O O O Si O O Si O O Si O Si O O Si O Si O Si O Si O O O O O Si O O Si O Si O O O O O O Si O O O O O O O Si O Si Si Si Si O Si O O O O O Si O O O O Hf O Hf Hf O O O O O O O O O Hf Hf O O O Hf O Hf O O O O Hf O Hf O O O Hf O Hf Hf O O O O Hf Hf Hf O Hf Hf O Hf O O O Hf Hf Hf O O O Hf O Hf O O O O O O O O Hf O O O O Ca O O Ca Ca O O Sc O Ca Ca Ca O O O Sc", "tags": "10100111100101111100001100001000111111010101001000010001111010110101010022122122122221112121112222212211211121221221111211112212122111212111122211111111111111111", "positions_angstrom": [[2.56, 5.349, 10.172], [8.64, 5.703, 7.302], [2.272, 9.821, 8.816], [5.654, 4.928, 6.492], [6.681, 10.021, 8.602], [5.831, 0.843, 8.87], [8.788, 3.792, 11.245], [1.648, 6.893, 13.836], [1.647, 4.841, 8.967], [6.353, 4.644, 7.939], [8.553, 8.902, 7.184], [1.576, 3.118, 11.894], [1.719, 0.686, 8.283], [6.336, 1.277, 10.484], [6.519, 2.13, 14.399], [0.29, 8.391, 11.393], [4.313, 0.741, 9.501], [0.51, 9.836, 12.028], [2.967, 1.622, 5.714], [2.766, 3.223, 5.403], [8.082, 9.222, 8.681], [2.188, 3.916, 7.772], [7.797, 7.67, 9.283], [0.733, 2.6, 10.599], [8.873, 7.211, 5.155], [7.969, 4.474, 8.149], [9.904, 9.843, 5.143], [2.728, 4.519, 6.357], [9.663, 2.342, 11.009], [0.227, 0.651, 5.684], [0.451, 7.987, 6.524], [4.494, 1.259, 5.22], [3.569, 3.145, 14.936], [9.062, 10.007, 9.639], [8.194, 4.247, 9.769], [2.558, 8.318, 9.18], [1.388, 1.524, 9.637], [7.039, 6.258, 11.593], [8.563, 2.838, 5.761], [6.536, 8.738, 11.18], [8.208, 5.837, 5.731], [4.065, 1.962, 12.05], [2.876, 1.287, 7.308], [9.164, 8.002, 11.496], [8.455, 3.114, 7.375], [5.592, 3.574, 5.627], [2.168, 5.35, 13.45], [9.53, 8.482, 5.97], [0.432, 0.506, 7.3], [6.58, 5.996, 5.684], [1.726, 0.815, 5.022], [1.196, 7.986, 10.076], [4.114, 5.325, 6.618], [0.811, 6.047, 8.311], [7.326, 1.817, 5.346], [7.695, 7.585, 10.886], [4.711, 7.296, 12.31], [4.91, 8.528, 11.285], [5.784, 6.108, 12.668], [1.43, 6.865, 7.059], [4.775, 0.958, 11.068], [1.761, 5.754, 5.908], [8.019, 2.659, 14.02], [0.508, 3.97, 9.732], [8.563, 4.352, 5.075], [2.621, 8.088, 14.238], [5.712, 1.647, 7.459], [3.971, 8.197, 9.999], [5.797, 2.002, 5.888], [0.954, 7.219, 12.372], [2.737, 7.598, 7.689], [9.898, 2.016, 5.38], [8.184, 3.102, 21.165], [9.658, 10.101, 22.549], [7.806, 0.292, 16.435], [9.66, 3.101, 22.549], [1.821, 8.351, 21.446], [6.578, 6.154, 16.893], [0.454, 4.849, 22.917], [2.934, 6.601, 21.162], [8.372, 8.161, 16.583], [5.655, 6.603, 20.968], [8.513, 1.353, 22.978], [3.262, 4.851, 22.976], [8.182, 6.604, 21.166], [1.845, 6.998, 17.097], [6.134, 0.281, 15.227], [2.72, 6.523, 18.795], [0.453, 8.352, 22.92], [6.431, 3.336, 17.058], [5.654, 10.102, 20.968], [9.999, 0.522, 15.648], [4.156, 1.899, 17.9], [5.542, 2.985, 18.79], [0.408, 3.101, 20.961], [5.702, 1.351, 22.925], [2.936, 3.102, 21.161], [8.514, 8.354, 22.978], [4.408, 3.1, 22.552], [5.647, 9.089, 16.517], [7.071, 1.353, 21.453], [3.261, 1.352, 22.975], [1.645, 4.84, 19.313], [1.289, 1.157, 15.008], [7.073, 4.852, 21.452], [10.021, 8.601, 18.379], [5.872, 6.572, 18.757], [1.004, 10.049, 18.765], [0.405, 10.1, 20.962], [7.031, 4.824, 19.221], [0.406, 6.602, 20.963], [8.514, 4.854, 22.977], [8.075, 4.459, 17.401], [7.069, 8.353, 21.455], [1.823, 4.85, 21.446], [1.548, 1.418, 19.382], [2.879, 1.713, 16.266], [6.776, 7.795, 15.523], [9.985, 0.507, 17.719], [4.405, 10.101, 22.552], [1.959, 8.354, 19.413], [8.514, 3.728, 15.168], [0.021, 9.203, 15.488], [8.289, 9.593, 18.026], [1.822, 1.352, 21.446], [9.658, 6.602, 22.549], [9.62, 5.651, 16.913], [5.703, 4.851, 22.922], [9.741, 4.906, 11.88], [4.406, 6.6, 22.552], [5.657, 3.101, 20.968], [10.4, 7.464, 16.612], [7.835, 3.272, 12.484], [2.401, 10.342, 17.382], [3.26, 8.351, 22.974], [4.373, 5.178, 18.721], [0.453, 1.352, 22.917], [6.986, 8.45, 19.174], [9.018, 1.361, 13.988], [6.595, 1.343, 19.271], [0.683, 3.149, 18.777], [2.933, 10.102, 21.162], [8.182, 10.102, 21.165], [5.701, 8.351, 22.927], [1.423, 3.061, 16.932], [0.313, 4.355, 15.321], [9.305, 3.274, 18.307], [6.344, 6.338, 14.184], [3.364, 8.672, 16.279], [2.384, 10.301, 13.403], [5.04, 4.69, 12.806], [4.085, 0.35, 15.18], [1.152, 5.24, 11.619], [4.445, 10.003, 11.849], [5.602, 4.225, 15.175], [8.781, 0.268, 11.641], [4.846, 10.138, 18.863], [4.305, 7.78, 18.397], [6.814, 9.315, 14.161], [0.421, 6.563, 14.83], [3.396, 3.564, 13.007]]}, "structure_after_r2SCAN": {"cell_angstrom": [10.5, 10.5, 28.0], "elements": "O O O Si O Si Si Si Si O O O Si O O Si O O Si O Si O O Si O Si O Si O Si O O O O O Si O O Si O Si O O O O O O Si O O O O O O O Si O Si Si Si Si O Si O O O O O Si O O O O Hf O Hf Hf O O O O O O O O O Hf Hf O O O Hf O Hf O O O O Hf O Hf O O O Hf O Hf Hf O O O O Hf Hf Hf O Hf Hf O Hf O O O Hf Hf Hf O O O Hf O Hf O O O O O O O O Hf O O O O Ca O O Ca Ca O O Sc O Ca Ca Ca O O O Sc", "tags": "10100111100101111100001100001000111111010101001000010001111010110101010022122122122221112121112222212211211121221221111211112212122111212111122211111111111111111", "positions_angstrom": [[2.551, 5.33, 10.171], [8.64, 5.703, 7.302], [2.271, 9.829, 8.818], [5.654, 4.928, 6.492], [6.681, 10.021, 8.602], [5.824, 0.836, 8.86], [8.757, 3.805, 11.218], [1.663, 6.959, 13.73], [1.642, 4.836, 8.96], [6.353, 4.644, 7.939], [8.553, 8.902, 7.184], [1.515, 3.137, 11.878], [1.719, 0.686, 8.283], [6.313, 1.297, 10.465], [6.444, 2.202, 14.312], [0.248, 8.428, 11.317], [4.304, 0.709, 9.471], [0.457, 9.874, 11.956], [2.967, 1.622, 5.714], [2.766, 3.223, 5.403], [8.082, 9.222, 8.681], [2.188, 3.916, 7.772], [7.794, 7.667, 9.244], [0.692, 2.612, 10.58], [8.873, 7.211, 5.155], [7.969, 4.474, 8.149], [9.904, 9.843, 5.143], [2.728, 4.519, 6.357], [9.62, 2.353, 10.976], [0.227, 0.651, 5.684], [0.451, 7.987, 6.524], [4.494, 1.259, 5.22], [3.539, 3.223, 14.81], [9.074, 9.988, 9.638], [8.186, 4.266, 9.752], [2.542, 8.321, 9.164], [1.368, 1.536, 9.626], [7.017, 6.244, 11.498], [8.563, 2.838, 5.761], [6.525, 8.736, 11.131], [8.208, 5.837, 5.731], [3.983, 1.941, 11.985], [2.876, 1.287, 7.308], [9.139, 7.989, 11.466], [8.455, 3.114, 7.375], [5.592, 3.574, 5.627], [2.176, 5.415, 13.351], [9.53, 8.482, 5.97], [0.432, 0.506, 7.3], [6.58, 5.996, 5.684], [1.726, 0.815, 5.022], [1.149, 8.002, 10.006], [4.114, 5.325, 6.618], [0.811, 6.047, 8.311], [7.326, 1.817, 5.346], [7.678, 7.583, 10.84], [4.704, 7.293, 12.258], [4.902, 8.534, 11.252], [5.776, 6.099, 12.574], [1.43, 6.865, 7.059], [4.752, 0.957, 11.033], [1.761, 5.754, 5.908], [7.947, 2.699, 13.923], [0.479, 3.982, 9.708], [8.563, 4.352, 5.075], [2.628, 8.164, 14.106], [5.712, 1.647, 7.459], [3.946, 8.206, 9.983], [5.797, 2.002, 5.888], [0.942, 7.264, 12.28], [2.737, 7.598, 7.689], [9.898, 2.016, 5.38], [8.149, 3.266, 21.004], [9.623, 10.265, 22.388], [7.729, 0.385, 16.269], [9.624, 3.265, 22.389], [1.785, 8.515, 21.285], [6.554, 6.282, 16.752], [0.419, 5.013, 22.756], [2.898, 6.765, 21.001], [8.352, 8.271, 16.39], [5.62, 6.767, 20.807], [8.478, 1.517, 22.817], [3.226, 5.015, 22.815], [8.147, 6.768, 21.005], [1.815, 7.138, 16.966], [6.057, 0.325, 15.064], [2.694, 6.682, 18.658], [0.418, 8.516, 22.759], [6.4, 3.467, 16.934], [5.618, 10.266, 20.808], [9.938, 0.6, 15.483], [4.116, 2.023, 17.753], [5.487, 3.131, 18.645], [0.372, 3.265, 20.801], [5.667, 1.515, 22.764], [2.901, 3.266, 21.0], [8.478, 8.518, 22.817], [4.372, 3.264, 22.391], [5.614, 9.149, 16.323], [7.036, 1.517, 21.292], [3.225, 1.516, 22.814], [1.617, 5.001, 19.156], [1.206, 1.306, 14.879], [7.037, 5.016, 21.291], [9.989, 8.718, 18.215], [5.842, 6.716, 18.604], [0.949, 10.193, 18.614], [0.369, 10.264, 20.802], [7.017, 4.981, 19.078], [0.37, 6.766, 20.802], [8.479, 5.018, 22.816], [8.048, 4.579, 17.274], [7.034, 8.517, 21.294], [1.788, 5.014, 21.285], [1.498, 1.571, 19.215], [2.82, 1.823, 16.143], [6.761, 7.864, 15.348], [9.927, 0.61, 17.532], [4.369, 10.265, 22.392], [1.934, 8.522, 19.254], [8.502, 3.744, 15.054], [0.01, 9.301, 15.313], [8.253, 9.693, 17.848], [1.786, 1.516, 21.285], [9.623, 6.766, 22.388], [9.576, 5.761, 16.738], [5.667, 5.015, 22.761], [9.703, 4.909, 11.879], [4.37, 6.764, 22.391], [5.622, 3.265, 20.807], [10.371, 7.566, 16.458], [7.746, 3.314, 12.401], [2.344, 10.47, 17.231], [3.225, 8.515, 22.813], [4.35, 5.315, 18.574], [0.418, 1.516, 22.756], [6.949, 8.588, 19.011], [8.919, 1.384, 13.829], [6.542, 1.5, 19.12], [0.658, 3.313, 18.636], [2.897, 10.266, 21.001], [8.147, 10.266, 21.004], [5.666, 8.515, 22.766], [1.413, 3.212, 16.799], [0.273, 4.424, 15.176], [9.279, 3.399, 18.171], [6.357, 6.343, 14.073], [3.317, 8.791, 16.152], [2.33, 10.414, 13.3], [5.03, 4.689, 12.694], [4.004, 0.428, 15.041], [1.094, 5.279, 11.572], [4.453, 10.006, 11.825], [5.538, 4.3, 15.076], [8.706, 0.269, 11.629], [4.803, 10.285, 18.722], [4.279, 7.923, 18.24], [6.79, 9.397, 13.982], [0.432, 6.636, 14.714], [3.364, 3.608, 12.887]]}, "run_times": ["melt and quench of 2 cells with the learned potential PET-MAD, 64 runs (161 atoms): 2,062 to 7,058 s each on 4 vCPUs (AMD EPYC, Intel Xeon).", "r²SCAN relaxation, 128 runs (161 atoms): 92 to 856 s each on 16 vCPUs (AMD EPYC, Intel Xeon).", "HSE06 single point, 4 runs (161 atoms): 427 to 442 s each on 16 vCPUs (AMD EPYC)."]}